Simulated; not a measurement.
{"formula": "CaMn5I12", "space_group": "C2/m", "property": "orbital make-up of the electronic states", "method": {"name": "r²SCAN+U+rVV10 (U = 1.7 eV on Mn), with Löwdin's projections of the states", "program": "our DFT code", "known_error": "In our tests on eleven compounds of Cr to Ni, VASP's U, which acts on other orbitals than our DFT code's, gave the d states 1 to 9 points more of the valence edge, in one made the lowest empty state another band's, and moved the d states' centre up by up to 0.4 eV and the anion's p down by up to 0.6 in the five where those were compared, while another choice of orbitals often changes a share by 10 to 60% of itself."}, "notes": ["Our DFT code projects the states on free atoms' orbitals, made orthogonal by Löwdin's method, and our own script averages over energy, so counts and shares are approximate.", "A shell's centre is the mean energy of the middle 80% of its filled states, over all its element's atoms, and its marks are the means around their 10% and 90% points. Its count includes its share of the bonds, so a formally empty shell has one too.", "Energies are from the valence-band top, and states are counted down to −12 eV, or −17 for I 5p. A shell may have gaps between its marks, so its centre is a mean and needn't be a level. Weight in a distant band can pull a mark far out, and the centre too.", "The U lowers the filled states of the shell that it acts on and raises the empty ones, so these figures depend on its size.", "The shares of the highest filled and the lowest empty state are means over any states that are degenerate with them. Those within 0.3 eV can differ, since a flatter band nearby can outweigh that state.", "The rest of the states lies in shells that aren't named, such as most elements' outer s, or in no orbital, as between the atoms. Most metals' empty p shells aren't projected on, so their neighbours' counts and shares take in part of that weight.", "The empty d shell of Ca is projected on for the shares, and not for the counts.", "The d shell of Ca is wide enough to take in part of the neighbours' states, so its weight in the filled states can be too high.", "These states are calculated without spin–orbit coupling, which would split I 5p.", "The remaining notes are on the crystal's structure and ground state.", "In our tests on five chlorides and bromides, the gap in r²SCAN with a U was up to 1.5 eV too narrow.", "With spin–orbit coupling a gap in r²SCAN+U+rVV10 is usually too narrow, so it needn't be nearer the real one than the gap without.", "r²SCAN+U+rVV10 can choose the wrong magnetic order, or give one to a crystal that really has none."], "caution": "The crystal's structure or ground state is in some doubt; see the notes after the results.", "structure": {"cell": {"a": 7.268, "b": 12.59, "c": 13.977, "beta": 99.97}, "sites": [["Ca", "2a", 0, 0, 0], ["Mn", "2d", 0, 0.5, 0.5], ["Mn", "4g", 0, 0.3333, 0], ["Mn", "4h", 0, 0.1664, 0.5], ["I", "4i", 0.1263, 0, 0.3795], ["I", "4i", 0.3101, 0, 0.8747], ["I", "8j", 0.127, 0.3334, 0.3806], ["I", "8j", 0.2176, 0.1759, 0.1253]], "relaxed_in": "r²SCAN+U+rVV10 (U = 1.7 eV on Mn)", "starting_structure": "a calculated one from the Alexandria database"}, "values": {"filled_shells": {"Mn 3d": {"electrons_per_atom": 5.3, "centre_eV": -3.87, "lower_mark_eV": -4.3, "upper_mark_eV": -1.9}, "I 5p": {"electrons_per_atom": 5.5, "centre_eV": -1.88, "lower_mark_eV": -3.6, "upper_mark_eV": -0.5}}, "shares_within_0.3_eV_of_the_valence_band_top_percent": {"I 5p": 87, "Mn 3d": 12, "the rest": 1}, "shares_within_0.3_eV_of_the_conduction_band_bottom_percent": {"Mn 3d": 78, "Ca 3d": 5, "I 5p": 2, "the rest": 15}, "shares_of_the_highest_filled_state_percent": {"I 5p": 87, "Mn 3d": 12}, "shares_of_the_lowest_empty_state_percent": {"Mn 3d": 79, "I 5p": 1, "the rest": 20}, "other_spins_edge_below_the_valence_band_top_eV": 0.11, "other_spins_edge_above_the_conduction_band_bottom_eV": 0.11, "top_and_bottom_have_opposite_spins": true}, "ground_state": {"method": "r²SCAN+U+rVV10", "program": "our DFT code", "energy_above_hull_meV_per_atom": 7, "magnetic_order": "ferrimagnetic", "kind_of_order_is_decided_in_this_method": false}, "notes_on_the_results": {"notes": ["The remaining notes are on the crystal's structure and ground state.", "The magnetic order is undecided, since the lowest states are too close to rank with confidence.", "The ground state's band edges weren't searched for again with spin–orbit coupling, so its gap with that may be too wide."]}, "run_times": {"this_property": ["Our DFT code, r²SCAN+U+rVV10 single point with density of states, 2 runs (18 atoms, 48 k-points, 324-point k-mesh for the density of states, spin-polarised): 4.8 to 9.5 min each on 16 vCPUs (Intel Xeon).", "Of these, the runs added for the analysis of the shells (methods run: r²SCAN+U+rVV10) used 78 vCPU-minutes.", "Of these, the runs added for the analysis of the band edges (methods run: r²SCAN+U+rVV10) used 2.5 vCPU-hours.", "A calculation may also rest on runs that weren't added for it."]}}